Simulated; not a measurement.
{"formula": "K4OBr2", "space_group": "I4/mmm", "property": "spin–orbit splittings at the band edges", "method": {"name": "r²SCAN with spin–orbit coupling", "program": "dft", "known_error": "In our tests on 11 semiconductors with no atom heavier than tellurium, r²SCAN's split-off energies were typically 5% under the measured ones (in Carrier and Wei, arXiv:cond-mat/0403409), while its gaps are usually too narrow, and its spin splittings have had only one test against measurement (Sakano et al., arXiv:1205.3005)."}, "notes": ["The bands, and so the gap, were made self-consistent with spin–orbit coupling, with no atom moved.", "The crystal has an inversion, which with time reversal keeps every level twofold, so no band's spins are split.", "The remaining notes are on the crystal's structure and ground state.", "The gap in r²SCAN+rVV10 is typically 20 to 30% too narrow, by our tests."], "values": {"r²SCAN_gap_without_the_coupling_eV": 1.41, "r²SCAN_gap_with_the_coupling_eV": 1.4, "valence_top_at": "Γ", "conduction_bottom_at": "Γ", "valence_spin_splitting_meV": 0, "valence_spin_splitting_coefficient_α_eV_Å": 0, "conduction_spin_splitting_meV": 0, "conduction_spin_splitting_coefficient_α_eV_Å": 0}, "structure": {"cell": {"a": 5.092, "c": 16.386}, "sites": [["K", "4c", 0, 0.5, 0], ["K", "4e", 0, 0, 0.1551], ["O", "2a", 0, 0, 0], ["Br", "4e", 0, 0, 0.356]], "relaxed_in": "r²SCAN+rVV10", "starting_structure": "a measured one from the Crystallography Open Database"}, "ground_state": {"method": "r²SCAN+rVV10", "program": "dft", "energy_above_hull_meV_per_atom": 2, "magnetic_order": "none"}, "notes_on_the_results": {"notes": ["Without the coupling, neither edge is a threefold level that lies clear of the other bands, so no split-off energy is given."]}, "run_times": {"this_property": ["r²SCAN single point, 2 runs (7 atoms): 6 s (75 k-points) and 9 s (200 k-points) on 4 vCPUs (AMD EPYC).", "r²SCAN single point with band energies, 6 runs (7 atoms, 75 k-points): from 5 s (bands at 6 k-points) to 9 s (bands at 49 k-points) on 4 vCPUs (AMD EPYC), summing to 39 s.", "r²SCAN+SOC single point with band energies (7 atoms, 75 k-points, with a search for the band edges over many further k-points): 7 s on 16 vCPUs (AMD EPYC).", "Together these used 5.5 vCPU-minutes."]}}